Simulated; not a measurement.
{"material": "amorphous Si₄₅Zn₂₉Ti₁₆Al₁₀ oxide", "family": "silicate glasses and oxynitrides", "design": {"base": "Si", "second": "Al", "second_percent": 10, "third": "Ti", "third_percent": 16, "fourth": "Zn", "fourth_percent": 29, "nitrogen": 0}, "nominal_atomic_percent": {"Al": 3.76, "O": 62.41, "Si": 16.92, "Ti": 6.02, "Zn": 10.9}, "method": "One cell of this glass, which learned potentials quenched from the melt and DFT then relaxed. One cell's values scatter about the glass's. Springs kept the hot anions from pairing. So fast a quench leaves more disorder than a real glass has, and the composition may really crystallise or unmix. VASP then calculated the cells in r²SCAN+rVV10 at one k-point, without spin. A cell counts as relaxed if no force is over 0.15 eV/Å. A learned potential proposes how the ions follow a strain or a field, and directions in which it slides are pinned. That can leave one cell's modulus a fifth too high. The moduli are Voigt's averages, an upper bound. Neighbours are counted within 1.32 times the cation's usual distance to its three nearest anions, and their means are over the cations. The mean bond length averages each kind of bond's median. The formation energy is from the elements' crystals and molecules, whose runs had their own cutoff and k-meshes, with no correction. The electrons' responses are plain r²SCAN's. The spectrum is of independent electrons on a finer mesh, with the empty bands raised by HSE06's shift. Tauc's line is fitted where α is 30,000 to 200,000 per cm, and no gap is given where it ends well below the cells' lowest transitions. The index is at 633 nm, from ε∞ in a finite field, with that spectrum's dispersion.", "check_against_measurements": {"summary": "Against measurements on dense films and bulk glasses of oxides and oxynitrides, this method's mean error, and its root-mean-square error in a change, were: density 1% low and 5% (45 cases); Young's modulus 18% low and 21% (29 cases); index 1% high and 3% (34 cases); dielectric constant κ 3% low and 37% (76 cases); Tauc gap 13% low and 23% (31 cases, and 1 with no value). Over amorphous materials of all sorts, they were 1% high and 2% for 50 bond lengths, and 1% high and 13% for 53 coordination numbers. No formation energy or thermal conductivity was compared.", "properties": {"density": {"bar": "met", "least_change_taken_as_resolved": "12%"}, "Young's modulus": {"bar": "missed, with an error in a change of 21% (23% among films), against a bar of 11% and 64% for predicting no change", "least_change_taken_as_resolved": "26%"}, "refractive index": {"bar": "missed, with an error in a change of 4.1% among films, against a bar of 3.5% and 19% for predicting no change", "least_change_taken_as_resolved": "7%"}, "dielectric constant κ": {"bar": "missed, with an error in a change of 37% (45% among films), against a bar of 15% and 90% for predicting no change", "least_change_taken_as_resolved": "57%"}, "Tauc gap": {"bar": "missed, with an error in a change of 23%, against a bar of 9% and 39% for predicting no change", "least_change_taken_as_resolved": "26%"}, "mean bond length": {"bar": "missed, with an error in a change of 2.7% among films, against a bar of 2% and 22% for predicting no change", "least_change_taken_as_resolved": "4%"}, "mean coordination number": {"bar": "missed, with an error in a change of 13% (15% among films), against a bar of 10% and 69% for predicting no change", "least_change_taken_as_resolved": "17%"}}}, "atoms_in_the_cell": {"Al": 4, "O": 63, "Si": 17, "Ti": 6, "Zn": 11}, "density_g_per_cm3": 3.229, "youngs_modulus_gpa": 74.971, "mean_coordination": 4.237, "mean_bond_length_angstrom": 1.789, "formation_energy_ev_per_atom": -2.72, "bulk_modulus_gpa": 54.764, "shear_modulus_gpa": 29.474, "failures": [], "structure_from_the_learned_potential": {"cubic_cell_side_angstrom": 11.059, "positions_angstrom": {"Al": [[6.073, 10.102, 7.207], [0.507, 9.049, 7.68], [8.865, 8.919, 5.649], [8.387, 6.204, 6.176]], "O": [[1.27, 6.608, 4.992], [6.056, 3.378, 4.731], [7.254, 5.996, 2.938], [4.893, 2.845, 2.563], [1.377, 9.795, 9.045], [8.769, 9.619, 3.86], [2.602, 3.71, 1.391], [6.822, 1.303, 0.708], [1.545, 1.06, 0.394], [9.724, 5.366, 6.936], [6.831, 2.188, 9.261], [5.728, 3.717, 11.002], [9.664, 0.846, 10.362], [10.361, 6.436, 10.971], [1.231, 6.007, 2.398], [8.816, 7.875, 1.494], [7.104, 9.695, 8.56], [9.827, 10.907, 1.802], [8.458, 7.896, 7.21], [10.58, 9.087, 6.135], [7.163, 9.778, 5.747], [9.532, 5.066, 2.188], [7.796, 5.834, 0.127], [7.568, 3.009, 6.828], [3.644, 6.038, 3.523], [3.188, 7.886, 8.916], [4.478, 1.599, 10.524], [11.039, 2.847, 5.554], [3.408, 9.542, 10.931], [10.833, 3.4, 0.225], [1.853, 2.873, 9.514], [6.388, 8.608, 2.984], [4.982, 6.167, 1.113], [1.237, 5.401, 9.851], [0.159, 8.888, 3.032], [3.176, 8.637, 2.586], [1.447, 4.293, 7.389], [0.205, 7.377, 8.445], [1.397, 7.872, 10.845], [0.094, 3.24, 2.9], [5.869, 6.119, 9.185], [1.998, 8.573, 6.701], [6.759, 5.53, 6.446], [3.491, 0.252, 2.259], [1.858, 1.742, 4.082], [4.592, 9.26, 7.081], [8.586, 4.666, 4.711], [8.642, 0.983, 7.782], [8.615, 7.34, 4.817], [6.682, 0.989, 3.624], [2.196, 10.202, 4.348], [7.551, 3.322, 2.637], [6.047, 0.789, 7.135], [1.449, 0.57, 6.418], [9.78, 9.857, 8.512], [1.991, 4.254, 4.362], [3.943, 6.679, 6.833], [8.586, 8.001, 9.932], [10.859, 0.13, 4.247], [3.571, 4.715, 9.107], [4.783, 10.14, 4.198], [0.053, 1.315, 8.56], [5.062, 3.841, 7.102]], "Si": [[3.451, 8.177, 7.321], [8.861, 7.032, 0.121], [1.275, 0.386, 4.872], [6.275, 2.559, 3.338], [7.18, 1.685, 7.782], [0.495, 6.811, 9.928], [8.416, 8.805, 8.566], [8.258, 4.7, 3.137], [2.071, 5.794, 3.835], [2.406, 8.914, 9.909], [0.905, 3.078, 4.267], [6.018, 2.115, 10.668], [2.001, 4.363, 8.89], [9.765, 0.45, 8.8], [10.192, 10.174, 3.136], [3.429, 10.083, 3.276], [6.373, 3.97, 6.17]], "Ti": [[0.102, 4.495, 1.607], [6.057, 5.499, 10.885], [4.794, 5.482, 7.888], [0.409, 1.869, 10.463], [7.948, 7.663, 3.071], [6.557, 10.271, 4.051]], "Zn": [[0.478, 5.882, 6.671], [0.976, 8.529, 4.893], [3.4, 3.172, 10.797], [3.349, 0.258, 0.269], [3.02, 2.096, 2.402], [8.519, 0.698, 0.878], [9.417, 3.623, 6.128], [1.397, 7.983, 1.823], [1.057, 2.258, 7.185], [4.156, 4.652, 2.179], [4.705, 7.452, 2.546]]}}, "structure_relaxed_by_dft": {"cubic_cell_side_angstrom": 11.017, "positions_angstrom": {"Al": [[6.044, 10.068, 7.176], [0.502, 9.034, 7.656], [8.827, 8.885, 5.633], [8.352, 6.163, 6.143]], "O": [[1.255, 6.58, 4.987], [6.025, 3.356, 4.691], [7.214, 5.976, 2.925], [4.878, 2.837, 2.514], [1.384, 9.77, 9.02], [8.727, 9.588, 3.849], [2.571, 3.708, 1.388], [6.774, 1.295, 0.721], [1.527, 1.056, 0.412], [9.68, 5.346, 6.939], [6.814, 2.163, 9.224], [5.697, 3.706, 10.935], [9.607, 0.854, 10.324], [10.324, 6.402, 10.928], [1.243, 5.988, 2.394], [8.789, 7.856, 1.49], [7.064, 9.668, 8.539], [9.799, 10.876, 1.789], [8.415, 7.859, 7.181], [10.531, 9.072, 6.117], [7.142, 9.74, 5.737], [9.521, 5.08, 2.198], [7.759, 5.795, 0.141], [7.536, 3.002, 6.796], [3.652, 6.02, 3.538], [3.168, 7.827, 8.878], [4.448, 1.587, 10.455], [10.995, 2.816, 5.552], [3.447, 9.496, 10.875], [10.791, 3.405, 0.214], [1.85, 2.852, 9.47], [6.357, 8.595, 2.966], [4.944, 6.148, 1.082], [1.252, 5.381, 9.816], [0.144, 8.845, 3.015], [3.168, 8.6, 2.576], [1.466, 4.291, 7.349], [0.208, 7.353, 8.41], [1.4, 7.847, 10.81], [0.089, 3.207, 2.884], [5.865, 6.123, 9.122], [1.981, 8.543, 6.677], [6.707, 5.513, 6.412], [3.483, 0.25, 2.25], [1.86, 1.729, 4.089], [4.579, 9.206, 7.051], [8.549, 4.66, 4.708], [8.605, 0.96, 7.727], [8.587, 7.311, 4.798], [6.675, 0.982, 3.589], [2.177, 10.151, 4.33], [7.549, 3.311, 2.617], [6.005, 0.792, 7.084], [1.447, 0.532, 6.423], [9.745, 9.811, 8.495], [1.986, 4.231, 4.349], [3.91, 6.637, 6.776], [8.536, 7.96, 9.899], [10.808, 0.135, 4.24], [3.586, 4.696, 9.087], [4.764, 10.107, 4.21], [0.047, 1.317, 8.525], [5.027, 3.805, 7.07]], "Si": [[3.429, 8.131, 7.284], [8.825, 6.993, 0.128], [1.269, 0.377, 4.872], [6.26, 2.548, 3.292], [7.148, 1.677, 7.737], [0.502, 6.785, 9.893], [8.374, 8.768, 8.538], [8.239, 4.694, 3.126], [2.074, 5.774, 3.838], [2.414, 8.877, 9.875], [0.895, 3.059, 4.258], [5.986, 2.1, 10.62], [2.015, 4.346, 8.852], [9.72, 0.449, 8.765], [10.149, 10.137, 3.126], [3.42, 10.043, 3.272], [6.331, 3.948, 6.129]], "Ti": [[0.125, 4.479, 1.606], [6.023, 5.489, 10.816], [4.787, 5.463, 7.836], [0.398, 1.867, 10.432], [7.913, 7.642, 3.061], [6.536, 10.235, 4.041]], "Zn": [[0.47, 5.897, 6.691], [0.96, 8.49, 4.868], [3.408, 3.191, 10.758], [3.334, 0.256, 0.262], [2.993, 2.091, 2.399], [8.475, 0.704, 0.895], [9.387, 3.604, 6.126], [1.392, 7.953, 1.815], [1.098, 2.241, 7.18], [4.138, 4.649, 2.179], [4.706, 7.431, 2.519]]}}, "run_times": ["melt and quench on the learned potential PET-MAD-S 1.6 (with VASP's single points, to correct its pressure), 6 runs (101 atoms): 6,538 to 7,785 s each on 4 vCPUs (AMD EPYC).", "r²SCAN+rVV10 relaxation in VASP, 6 runs (101 atoms): 734 to 1,823 s each on 16 vCPUs (AMD EPYC, Intel Xeon).", "r²SCAN response to a field in VASP, 4 runs (101 atoms): 1,402 to 2,472 s each on 16 vCPUs (AMD EPYC, Intel Xeon).", "r²SCAN+rVV10 force constants in VASP, 4 runs (101 atoms): 1,120 to 1,859 s each on 16 vCPUs (AMD EPYC, Intel Xeon).", "r²SCAN+rVV10 elastic constants in VASP, 5 runs (101 atoms): 2,259 to 2,854 s each on 16 vCPUs (AMD EPYC, Intel Xeon).", "HSE06 levels in VASP, 4 runs (101 atoms): 220 to 248 s each on 16 vCPUs (AMD EPYC).", "r²SCAN optical spectrum in VASP, 4 runs (101 atoms): 673 to 906 s each on 16 vCPUs (AMD EPYC, Intel Xeon).", "r²SCAN response to a field in VASP (again, by damped steps, as the Born charges had missed their sum rule), 2 runs (101 atoms): 2,201 to 3,002 s each on 16 vCPUs (AMD EPYC).", "r²SCAN+rVV10 elastic constants in VASP, with no result: 2,367 s on 16 vCPUs (AMD EPYC)."]}